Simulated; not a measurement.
{"formula": "KCd(CO3)F", "space_group": "P-6c2", "property": "electric field gradients and quadrupole couplings", "method": {"name": "r²SCAN", "program": "dft", "known_error": "In our tests on 74 crystals, 83 quadrupole couplings of various elements lay typically 10% from the measured ones, and within 25% four times in five, though small ones can be far off."}, "notes": ["The gradients are for atoms at rest. Vzz is the tensor's principal value of largest size. A coupling is the size of eQVzz/h, for the isotope's tabulated quadrupole moment Q (Stone, IAEA, INDC(NDS)-0833, 2021).", "The remaining notes are on the crystal's structure and ground state.", "The gap in r²SCAN is typically 20 to 30% too narrow, by our tests."], "caution": "The crystal's structure or ground state is in some doubt; see the notes after the results.", "values": {"sites": {"K": {"Vzz_1e21_V_per_m2": -2.15, "asymmetry": 0.0, "Vzz_axis": "along c", "isotope": "39K", "quadrupole_coupling_size_MHz": 3.13, "highest_NQR_line_MHz": 1.57}, "Cd": {"Vzz_1e21_V_per_m2": -0.095, "asymmetry": 0.0}, "C": {"Vzz_1e21_V_per_m2": 3.07, "asymmetry": 0.0}, "O": {"Vzz_1e21_V_per_m2": 11.5, "asymmetry": 0.58, "isotope": "17O", "quadrupole_coupling_size_MHz": 7.1, "highest_NQR_line_MHz": 2.01}, "F": {"Vzz_1e21_V_per_m2": 7.99, "asymmetry": 0.0}}}, "structure": {"cell": {"a": 5.124, "c": 8.9}, "sites": [["K", "2a", 0, 0, 0], ["Cd", "2d", "1/3", "2/3", 0.25], ["C", "2f", "2/3", "1/3", 0.25], ["O", "6k", 0.3858, 0.1308, 0.25], ["F", "2c", "1/3", "2/3", 0]], "relaxed_in": "r²SCAN", "starting_structure": "a measured one from the Crystallography Open Database"}, "ground_state": {"method": "r²SCAN", "program": "dft", "energy_above_hull_meV_per_atom": 0, "magnetic_order": "none"}, "notes_on_the_results": {"notes": ["The remaining notes are on the crystal's structure and ground state.", "Learned potentials relaxed some other structures of this formula and put them higher, and DFT didn't calculate them, so one may still be lower."]}, "run_times": {"this_property": ["r²SCAN single point with electric field gradients (14 atoms, 320 k-points): 14 s on 4 vCPUs (AMD EPYC)."]}}